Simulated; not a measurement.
{"formula": "C9H21AuBr5P", "space_group": "Cc", "property": "relaxed structure and formation energy", "method": {"name": "r²SCAN+rVV10", "program": "dft", "known_error": "On molecular and organic crystals with hydrogen in our tests, none with a Hubbard U, it put 14 formation energies 0.1 eV per atom below their measured enthalpies, and made volumes 5% too small, on average. Its competing phases and elements may have used any of our builds. Put on one zero, their energies agreed within 0.13 meV per atom in nine of ten, but about one magnetic run in fifty ended in another state."}, "notes": ["The values with spin–orbit coupling rest on a further run, with no atom moved. All the others leave it out.", "The hull is built from a list of measured and predicted phases of these elements, in the same method. Most of those were relaxed by a learned potential and then loosely by DFT, which in a few left the potential's cell as it was.", "In our tests the cohesive energies of 22 transition metals missed by 0.4 eV per atom on average, and a compound carries its elements' errors in proportion.", "The formation energy leaves out zero-point energy, which matters with so much hydrogen.", "The cohesive energy is relative to free atoms, and not to free molecules.", "The groups are judged by their atoms' distances, and leave out bonds to metals.", "A label such as C1 counts that element's sites, in the structure's order.", "Our list of phases has no other structure of this formula, so none was compared."], "caution": "Some of these results are doubtful; see the notes after them.", "values": {"formation_energy_eV_per_atom": -0.211, "energy_above_hull_meV_per_atom": 33, "cohesive_energy_eV_per_atom": 3.81, "band_gap_eV": 1.93, "gap_is_direct": false, "least_direct_gap_eV": 1.95, "density_g_per_cm3": 2.89, "volume_Å3_per_atom": 11.75, "magnetic_order": "none", "formation_energy_with_spin_orbit_eV_per_atom": -0.211, "band_gap_with_spin_orbit_eV": 1.87, "least_direct_gap_with_spin_orbit_eV": 1.89, "covalent_groups_of_non_metals_per_formula_unit": {"C9H21P": 1, "Br2": 1}, "dimensions_of_bonding": 0, "is_polar": true, "nearest_neighbours_Å": {"C–H": 1.09, "C–P": 1.83, "Au–P": 2.35, "Br–Br": 2.4, "Au–Br": 2.43}, "neighbours": {"Au": "1 P at 2.35 Å and 3 Br (1 at 2.43, 1 at 2.45 and 1 at 2.55 Å) [AuPBr₃ square]", "C1, C2 and C7": "1 H at 1.09 to 1.10 Å, 2 C at 1.53 Å (C–C–C 111 to 113°) and 1 P at 1.83 Å", "C3, C4, C5, C6, C8 and C9": "3 H at 1.09 Å and 1 C at 1.53 Å", "P": "3 C at 1.83 Å and 1 Au at 2.35 Å", "H1, H2, H3, H4, H5, H6, H7, H8, H9, H10, H11, H12, H13, H14, H15, H16, H17, H18, H19, H20 and H21": "1 C at 1.09 to 1.10 Å", "Br1": "1 Au at 2.55 Å and 1 Br at 2.91 Å (Au–Br–Br 79°)", "Br2 and Br5": "1 Au at 2.43 to 2.45 Å", "Br3": "2 Br at 2.40 and 2.91 Å (178° apart)", "Br4": "1 Br at 2.40 Å"}, "lowest_mixture_of_other_formulas": [{"formula": "CH4", "space_group": "I-43m", "share_of_atoms": 0.536, "formation_energy_eV_per_atom": -0.258, "structure_is_from": "the Materials Project"}, {"formula": "C4H12PBr", "space_group": "P6_3mc", "share_of_atoms": 0.208, "formation_energy_eV_per_atom": -0.288}, {"formula": "AuPBr8", "space_group": "Imma", "share_of_atoms": 0.154, "formation_energy_eV_per_atom": -0.294, "structure_is_by_analogy": true}, {"formula": "C", "share_of_atoms": 0.09}, {"formula": "Au", "share_of_atoms": 0.012}], "energy_above_that_mixture_meV_per_atom": 33}, "structure": {"cell": {"a": 8.416, "b": 14.911, "c": 13.922, "beta": 95.46}, "sites": [["Au", "4a", 0.0059, 0.147, 0.0001], ["C", "4a", 0.0056, 0.3405, 0.8601], ["C", "4a", 0.0396, 0.1633, 0.7536], ["C", "4a", 0.1478, 0.2379, 0.4044], ["C", "4a", 0.1731, 0.3796, 0.3086], ["C", "4a", 0.1859, 0.3552, 0.8678], ["C", "4a", 0.2204, 0.1511, 0.7704], ["C", "4a", 0.2342, 0.2841, 0.3264], ["C", "4a", 0.4167, 0.1029, 0.2807], ["C", "4a", 0.4914, 0.2965, 0.1538], ["P", "4a", 0.4515, 0.2784, 0.3517], ["H", "4a", 0.0542, 0.2663, 0.6433], ["H", "4a", 0.0221, 0.2301, 0.3779], ["H", "4a", 0.0441, 0.3767, 0.2904], ["H", "4a", 0.1543, 0.2784, 0.47], ["H", "4a", 0.1957, 0.5795, 0.8734], ["H", "4a", 0.1953, 0.1715, 0.4236], ["H", "4a", 0.2122, 0.2459, 0.2589], ["H", "4a", 0.2107, 0.5764, 0.3927], ["H", "4a", 0.2498, 0.3103, 0.9201], ["H", "4a", 0.225, 0.4127, 0.2491], ["H", "4a", 0.2341, 0.3477, 0.7982], ["H", "4a", 0.255, 0.0998, 0.7201], ["H", "4a", 0.2596, 0.1287, 0.8434], ["H", "4a", 0.2831, 0.2126, 0.7553], ["H", "4a", 0.2885, 0.1014, 0.2865], ["H", "4a", 0.3631, 0.2854, 0.1394], ["H", "4a", 0.4637, 0.1391, 0.4286], ["H", "4a", 0.4603, 0.034, 0.2895], ["H", "4a", 0.4369, 0.1244, 0.2082], ["H", "4a", 0.4851, 0.4031, 0.2563], ["H", "4a", 0.5266, 0.3446, 0.1003], ["Br", "4a", 0.0072, 0.0649, 0.1606], ["Br", "4a", 0.0376, 0.0015, 0.9226], ["Br", "4a", 0.1749, 0.4554, 0.5852], ["Br", "4a", 0.4023, 0.0322, 0.0181], ["Br", "4a", 0.4946, 0.2143, 0.5912]], "relaxed_in": "r²SCAN+rVV10", "before_relaxation": {"source": "a measured one from the Crystallography Open Database", "space_group": "Cc", "cell": {"a": 8.574, "b": 15.116, "c": 14.013, "beta": 96.61}, "sites": [["Au", "4a", 0, 0.1455, 0], ["C", "4a", 0.0078, 0.333, 0.861], ["C", "4a", 0.0312, 0.1572, 0.7553], ["C", "4a", 0.1476, 0.2375, 0.3964], ["C", "4a", 0.1722, 0.3799, 0.3048], ["C", "4a", 0.1876, 0.3446, 0.8822], ["C", "4a", 0.21, 0.1478, 0.7699], ["C", "4a", 0.2343, 0.2842, 0.3229], ["C", "4a", 0.4366, 0.108, 0.2798], ["C", "4a", 0.476, 0.3063, 0.1533], ["P", "4a", 0.4484, 0.2828, 0.3508], ["H", "4a", 0.0314, 0.249, 0.6433], ["H", "4a", 0.0373, 0.23, 0.3708], ["H", "4a", 0.0599, 0.3781, 0.2817], ["H", "4a", 0.1545, 0.2728, 0.4554], ["H", "4a", 0.188, 0.5864, 0.8649], ["H", "4a", 0.1953, 0.1793, 0.4108], ["H", "4a", 0.2096, 0.2513, 0.261], ["H", "4a", 0.2114, 0.5947, 0.4037], ["H", "4a", 0.2286, 0.3031, 0.9327], ["H", "4a", 0.2293, 0.4084, 0.2565], ["H", "4a", 0.2366, 0.3327, 0.8237], ["H", "4a", 0.2422, 0.1022, 0.7265], ["H", "4a", 0.2438, 0.1307, 0.8365], ["H", "4a", 0.2585, 0.2043, 0.7559], ["H", "4a", 0.3218, 0.1127, 0.2738], ["H", "4a", 0.3627, 0.2952, 0.1474], ["H", "4a", 0.4643, 0.1446, 0.4196], ["H", "4a", 0.4676, 0.0465, 0.2936], ["H", "4a", 0.4744, 0.1266, 0.2195], ["H", "4a", 0.4886, 0.4043, 0.2567], ["H", "4a", 0.499, 0.3498, 0.105], ["Br", "4a", 0.0183, 0.0692, 0.1592], ["Br", "4a", 0.0357, 0.0032, 0.9261], ["Br", "4a", 0.1682, 0.4562, 0.5811], ["Br", "4a", 0.404, 0.0304, 0.0211], ["Br", "4a", 0.4746, 0.2186, 0.5871]]}}, "measured": ["Measured at 143 K: a = 8.574 Å, b = 15.116 Å, c = 14.013 Å and β = 96.61° (Schneider et al., Dalton transactions, 2005; COD 7008430). The relaxed volume is 3.6% smaller. In the measured cell, the relaxed fractional coordinates put every atom but H within 0.26 Å of its measured place, and every H within 0.43 Å. A measured place of H is often rough, above all where it was found with X-rays, which hardly see H and put it too near the atom that it is bonded to. One Br atom's nearest Br in the measured crystal lies at 2.33 Å, and in the relaxed one those two lie 2.40 Å apart. Either the calculation or the measurement may be at fault, since published coordinates are often much less sure than the cell."], "notes_on_the_results": {"notes": ["DFT reaches this structure both by itself and after a learned potential has taken the relaxation's first steps. No distortion of lower symmetry was looked for, except any that an order of spins or orbitals brings, so the crystal may be unstable against one.", "The strongest bonds, judged by their lengths, form separate AuC₉PH₂₁Br₃ and Br₂ groups, and the shortest contact between those is H–H at 2.34 Å. That joins two of one kind of part, and not parts of different kinds. Between atoms other than H it is Br–Br at 2.91 Å.", "The formation energy is relative to fcc Au, graphite, black P (measured enthalpies usually start from red P or else from white P, which lies higher), H₂ molecules and solid Br₂.", "No moments survive from a start with parallel spins.", "The band gap is indirect, from Γ to the zone-boundary point k = (0, 1, 0). The least direct gap lies at Γ. Here k is in the reciprocal axes of the conventional cell.", "In our tests on crystals of molecules, so narrow a gap in r²SCAN+rVV10 was typically 25 to 40% narrower than HSE06's."]}, "run_times": {"relaxation_and_ground_state": ["The learned potential PET-MAD, first guess at the structure, which DFT may not use (74 atoms): 26 s on 4 vCPUs (Intel Xeon).", "r²SCAN+rVV10 single point, 3 runs (74 atoms, 12 k-points): from 16 s to 38 s (spin-polarised) on 16 vCPUs (Intel Xeon), summing to 88 s.", "r²SCAN+rVV10 relaxation, 3 runs (74 atoms): from 35 s (48 k-points, 2 steps) to 48 s (12 k-points, 12 steps) on 16 vCPUs (Intel Xeon), summing to 2.0 min.", "r²SCAN+rVV10 single point with band energies, 2 runs (74 atoms, 12 k-points): 51 s (bands at 41 k-points) and 84 s (bands at 39 k-points) on 16 vCPUs (Intel Xeon).", "r²SCAN+rVV10+SOC single point with band energies (74 atoms, 12 k-points, bands at 11 k-points): 50 s on 16 vCPUs (Intel Xeon).", "Together these used 1.8 vCPU-hours."]}}